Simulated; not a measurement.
{"formula": "C16H15", "space_group": "P-1", "property": "band gap", "method": {"name": "HSE06, without phonons or spin–orbit coupling, but for the values that name the coupling", "program": "dft", "known_error": ""}, "notes": ["Coordinates of k are in the reciprocal axes of the conventional cell."], "values": {"band_gap_eV": 1.42, "gap_type": "direct", "valence_top_at": "zone-boundary point k = (0, 0.5, −0.5)", "conduction_bottom_at": "zone-boundary point k = (0, 0.5, −0.5)", "least_direct_gap_eV": 1.42, "band_gap_with_spin_orbit_eV": 1.42}, "structure": {"cell": {"a": 8.011, "b": 8.686, "c": 9.062, "alpha": 118.63, "beta": 92.65, "gamma": 101.54}, "sites": [["C", "2i", 0.0553, 0.4068, 0.1648], ["C", "2i", 0.0567, 0.8883, 0.1677], ["C", "2i", 0.0793, 0.2587, 0.8603], ["C", "2i", 0.0814, 0.7432, 0.8713], ["C", "2i", 0.1094, 0.5602, 0.3291], ["C", "2i", 0.1352, 0.8915, 0.035], ["C", "2i", 0.1366, 0.4073, 0.0288], ["C", "2i", 0.1559, 0.2681, 0.7267], ["C", "2i", 0.2426, 0.7081, 0.3618], ["C", "2i", 0.2699, 0.5594, 0.0602], ["C", "2i", 0.2821, 0.0481, 0.0701], ["C", "2i", 0.2884, 0.4154, 0.7563], ["C", "2i", 0.2978, 0.8674, 0.5389], ["C", "2i", 0.3197, 0.708, 0.2275], ["C", "2i", 0.343, 0.5601, 0.9218], ["C", "2i", 0.3639, 0.4237, 0.6112], ["H", "2i", 0.0446, 0.5625, 0.4325], ["H", "2i", 0.0992, 0.0033, 0.2962], ["H", "2i", 0.111, 0.1553, 0.5976], ["H", "2i", 0.1433, 0.7437, 0.7674], ["H", "2i", 0.1895, 0.8883, 0.6089], ["H", "2i", 0.2632, 0.176, 0.1699], ["H", "2i", 0.2913, 0.4862, 0.559], ["H", "2i", 0.2956, 0.0595, 0.9561], ["H", "2i", 0.3528, 0.9919, 0.5371], ["H", "2i", 0.3602, 0.2886, 0.5067], ["H", "2i", 0.3962, 0.8478, 0.6121], ["H", "2i", 0.4043, 0.0312, 0.1122], ["H", "2i", 0.4222, 0.8235, 0.2506], ["H", "2i", 0.4475, 0.675, 0.9466], ["H", "2i", 0.4979, 0.5037, 0.6521]], "relaxed_in": "r²SCAN+rVV10", "starting_structure": "a measured one from the Crystallography Open Database"}, "ground_state": {"method": "r²SCAN+rVV10", "program": "dft", "energy_above_hull_meV_per_atom": 110, "band_gap_eV": 1.15, "magnetic_order": "none"}, "notes_on_the_results": {"notes": ["Spin–orbit coupling doesn't change the gap in r²SCAN on this structure, and so is taken not to change HSE06's.", "The remaining notes are on the crystal's structure and ground state.", "The crystal's relaxation began in space group P1 with 62 atoms in the primitive cell, and ended within 0.03 Å of the higher symmetry of space group P-1."]}, "run_times": {"this_property": ["HSE06 single point with band energies (62 atoms, 3×3×3 k-mesh, bands at 7 k-points): 37 s on 32 vCPUs (AMD EPYC).", "r²SCAN single point, 2 runs (62 atoms): 13 s (3×3×3 k-mesh) and 27 s (80 k-points) on 16 vCPUs (AMD EPYC).", "r²SCAN single point with band energies, 2 runs (62 atoms, 3×3×3 k-mesh): 19 s (bands at 24 k-points) and 38 s (bands at 106 k-points) on 16 vCPUs (AMD EPYC).", "r²SCAN+SOC single point with band energies (62 atoms, 3×3×3 k-mesh, with a search for the band edges over many further k-points): 33 s on 16 vCPUs (AMD EPYC).", "Together these used 54 vCPU-minutes.", "Of these, the runs added for a study of the band edges with spin–orbit coupling (methods run: r²SCAN, r²SCAN+SOC) used 35 vCPU-minutes.", "A calculation may also rest on runs that weren't added for it."]}}